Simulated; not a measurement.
{"formula": "Hf3Au4Sn4", "space_group": "I-42m", "property": "band gap", "method": {"name": "HSE06, without phonons or spin–orbit coupling, but for the values that name the coupling", "program": "dft", "known_error": "In our tests on 27 semiconductors to which it gave under 1 eV, HSE06 missed the measured gap by 0.2 eV on average."}, "notes": ["The change that spin–orbit coupling makes to the gap is from HSE06 made self-consistent with it.", "Coordinates of k are in the reciprocal axes of the conventional cell."], "structure": {"cell": {"a": 6.422, "c": 12.789}, "sites": [["Hf", "2a", 0, 0, 0], ["Hf", "4d", 0, 0.5, 0.25], ["Au", "8i", 0.2374, 0.2374, 0.1283], ["Sn", "4c", 0, 0.5, 0], ["Sn", "4e", 0, 0, 0.2666]], "relaxed_in": "r²SCAN", "starting_structure": "a calculated one from the Open Quantum Materials Database"}, "values": {"band_gap_eV": 0.56, "gap_type": "indirect", "valence_top_at": "zone-boundary point k = (0.5, 0.5, 0)", "conduction_bottom_at": "zone-boundary point k = (0, 0, 1)", "least_direct_gap_eV": 1.28, "least_direct_gap_at": "zone-boundary point k = (0, 0, 1)", "band_gap_with_spin_orbit_eV": 0.6, "least_direct_gap_with_spin_orbit_eV": 1.18}, "ground_state": {"method": "r²SCAN", "program": "dft", "energy_above_hull_meV_per_atom": 0, "band_gap_eV": 0.48, "band_gap_with_spin_orbit_eV": 0.5, "magnetic_order": "none"}, "run_times": {"this_property": ["HSE06 single point with band energies (11 atoms, 75 k-points, bands at 6 k-points): 47 s on 16 vCPUs (AMD EPYC).", "HSE06 single point (11 atoms, 16 k-points): 14 s on 16 vCPUs (AMD EPYC).", "HSE06+SOC single point (11 atoms, 16 k-points): 95 s on 16 vCPUs (AMD EPYC).", "Together these used 42 vCPU-minutes."]}}